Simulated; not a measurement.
{"reaction": "Ir(Me-amd)(C2H4)2 → Ir(Me-amd)(C2H4) + C2H4", "what": "Loss of C2H4 from (N,N'-dimethylacetamidinato)bis(ethylene)iridium as a neutral molecule, in the gas", "ligands": {"Me-amd": "N,N'-dimethylacetamidinato", "C2H4": "ethylene"}, "about": "Each species is calculated as one uncharged molecule in vacuum, in its lowest form found, whatever its form in a real solid, liquid or vapour. Molecules are chosen to fill series, and some have never been made.", "series": ["Loss of C2H4 from Ir(C2H4)2Z as a neutral molecule, in the gas"], "method": {"program": "The DFT code, in Gaussian basis sets, with all electrons and scalar relativity (X2C).", "structures": "Shapes, conformers and spins were searched with the learned potential OrbMol-v2. The lowest few of each spin were then relaxed in PBE0-D3(BJ), which also gave the harmonic vibrations. That used x2c-TZVPPall on C and H, and the energies' basis on other atoms.", "energies": "Single points on those structures, each with a search for lower electronic states, in x2c-TZVPPall (quadruple zeta from K on) with added diffuse functions, and with no counterpoise correction. Open shells are unrestricted, and so is a singlet where that lowers it. Each species has the spin that is lowest in ωB97M-V, which is the main method. ωB97M(2) is a double hybrid. Its second-order term can fail badly for a partly filled d shell, above all in the first row.", "CCSD(T)": "On restricted Hartree–Fock orbitals, in x2c-TZVPPall, plus MP2's change on going to x2c-QZVPPall with added diffuse functions. Hf to Hg instead have cc-pwCVTZ-PP and cc-pwCVQZ-PP, with core potentials. The valence is correlated, with any shells just under it, and the rest is frozen. It isn't extrapolated to a complete basis.", "thermal_terms": "An ideal gas at 1 bar, of rigid rotors with PBE0-D3(BJ)'s unscaled harmonic vibrations. The entropy of modes under about 100 cm⁻¹ is damped by Grimme's formula. Only one conformer counts, so entropies and free energies of floppy molecules are rough. All the methods share these terms, and the spin–orbit shift.", "charges_and_bond_orders": "Intrinsic charges and spin populations come from the DFT code's own form of intrinsic atomic orbitals, and bond orders are Wiberg–Mayer indices in similar orbitals.", "spin_orbit_coupling": "Its shift is that of self-consistent two-component PBE0, in a triple-zeta basis with spin–orbit core potentials on heavy atoms. A light degenerate radical has its first-order lowering instead, and a free F, Cl or Br atom has its hydride's shift plus that lowering (an atom's from the DFT code's built-in PBE atom)."}, "check_against_measurements": "This reaction counts as unchecked, as the check had too few cases like it. On 25 measured binding enthalpies of neutral ligands (mostly CO on transition metals, and amines and ethers on group 13), ωB97M-V is off by a mean of 13 kJ/mol (12%), and misses the marks that were set beforehand.", "check_of_the_search": "Of 139 random reactions that were searched again, with 2.5 times the effort and other random starts, 0 of 263 species and 2 of 32 saddles came out over 4 kJ/mol lower. The largest fall in a barrier was 41 kJ/mol (13%). The reaction enthalpies moved by a mean of 0.1 kJ/mol (0.04%). That leaves out 1 whose repeat hadn't ended.", "products_less_reactants": {"enthalpy_at_298_K_kJ_per_mol": {"ωB97M-V": 199.9, "PBE0-D3(BJ)": 213.4, "r²SCAN-D4": 217.9, "ωB97M(2)": 219.9, "CCSD(T)": 211.6}, "agreement": "The 5 values agree on its sign. They span 20 kJ/mol, or 10% of ωB97M-V's.", "its_parts_kJ_per_mol": {"ωB97M-V electronic energy": 212.8, "spin–orbit shift": -4.9, "PBE0-D3(BJ) zero-point energy": -11.4, "heating to 298 K": 3.5}, "PBE0-D3(BJ)_entropy_at_298_K_J_per_mol_K": 174, "ωB97M-V_Gibbs_energy_at_1_bar_kJ_per_mol": {"298 K": 148, "500 K": 112, "700 K": 77}, "D3(BJ)_dispersion's_part_of_PBE0's_value_kJ_per_mol": 17.7}, "the_broken_bond_in_PBE0-D3(BJ)": {"ligand": "C2H4", "binds": "by 2 of its 2 possible donor atoms", "distances_Å": {"Ir–C": [2.095, 2.096]}, "sum_of_those_bonds'_orders": 1.22, "ligand's_intrinsic_charge_e": -0.2, "ligand's_Bader_charge_e": -0.16, "electronic_energy_to_part_the_unrelaxed_fragments_kJ_per_mol": 301, "their_relaxation_afterwards_kJ_per_mol": {"the rest": -23, "the ligand": -51}}, "ceilings_on_the_rate": {"method": "A rough ceiling, as no path was searched: the equilibrium constant, times the rate at which the two products would rejoin if every collision of hard spheres 5 Å across did so, and at most kT/h. A barrier to rejoining, a change of spin or the need to line up makes the real rate lower, perhaps by powers of ten. It's the forward rate alone, in the high-pressure limit, so a small molecule at a reactor's pressure can be far slower, and a surface far faster. The rates aren't checked against measurements, and an error of 10 kJ/mol changes one 8-fold at 300 °C. The methods share their entropies, whose error can be tenfold too, and isn't in the spread.", "200 °C": {"log10_of_the_rate_per_s": {"ωB97M-V": -3.0, "PBE0-D3(BJ)": -4.5, "r²SCAN-D4": -5.0, "ωB97M(2)": -5.3, "CCSD(T)": -4.3}, "spread_across_methods_in_powers_of_ten": 2.2, "in_ωB97M-V": {"set_by": "the products' parting", "ΔH_kJ_per_mol": 199, "log10_of_the_prefactor_of_exp(−ΔH/RT)_per_s": 18.9}}, "300 °C": {"log10_of_the_rate_per_s": {"ωB97M-V": 0.8, "PBE0-D3(BJ)": -0.5, "r²SCAN-D4": -0.9, "ωB97M(2)": -1.0, "CCSD(T)": -0.3}, "spread_across_methods_in_powers_of_ten": 1.8, "in_ωB97M-V": {"set_by": "the products' parting", "ΔH_kJ_per_mol": 197, "log10_of_the_prefactor_of_exp(−ΔH/RT)_per_s": 18.8}}, "400 °C": {"log10_of_the_rate_per_s": {"ωB97M-V": 3.4, "PBE0-D3(BJ)": 2.4, "r²SCAN-D4": 2.0, "ωB97M(2)": 1.9, "CCSD(T)": 2.5}, "spread_across_methods_in_powers_of_ten": 1.6, "in_ωB97M-V": {"set_by": "the products' parting", "ΔH_kJ_per_mol": 196, "log10_of_the_prefactor_of_exp(−ΔH/RT)_per_s": 18.7}}}, "species": [{"species": "Ir(Me-amd)(C2H4)2", "name": "(N,N'-dimethylacetamidinato)bis(ethylene)iridium", "formula": "C8H17IrN2", "spin": "singlet", "spins_tried": ["singlet", "triplet"], "starts_relaxed": {"by the learned potential": 38, "by DFT, until clearly higher": 2}, "in_PBE0-D3(BJ)": {"bonds_to_the_centre": [{"ligand": "Me-amd", "count": 1, "binds": "by 2 of its 2 possible donor atoms", "distances_Å": {"Ir–N": [2.064, 2.071]}, "sum_of_those_bonds'_orders": 0.88, "ligand's_intrinsic_charge_e": -0.32}, {"ligand": "C2H4", "count": 2, "binds": "by 2 of its 2 possible donor atoms", "distances_Å": {"Ir–C": [2.095, 2.096]}, "sum_of_those_bonds'_orders": 1.22, "ligand's_intrinsic_charge_e": -0.2}], "angles_degrees": {"C2H4–Ir–C2H4": [95], "C2H4–Ir–N": [101, 164, 165], "N–Ir–N": [64]}, "centre's_charge_e": {"intrinsic": 0.72, "Bader": 0.75}, "dipole_moment_D": 3.35, "highest_filled_level_eV": -5.46, "orbital_gap_eV": 4.57, "zero_point_energy_kJ_per_mol": 631.6, "entropy_at_298_K_J_per_mol_K": 510, "strongest_harmonic_infrared_bands_[cm⁻¹,km/mol]": [[1271, 96], [1430, 94], [1568, 102], [1581, 172], [2996, 198]], "atoms_Å": "Ir 0.000 0.000 0.000; C -1.514 -0.171 -2.899; N -1.439 0.073 -1.487; C -2.077 1.057 -0.869; C -3.083 1.965 -1.489; N -1.671 1.146 0.393; C -2.076 2.196 1.278; H -2.537 -0.389 -3.223; H -0.910 -1.047 -3.136; H -1.134 0.663 -3.503; H -2.692 2.984 -1.526; H -3.990 1.988 -0.882; H -3.340 1.652 -2.498; H -3.164 2.318 1.298; H -1.634 3.168 1.020; H -1.759 1.950 2.292; C 0.944 -1.751 -0.658; C 1.717 -0.631 -1.023; H 1.273 -2.409 0.139; H 0.310 -2.238 -1.395; H 1.707 -0.265 -2.046; H 2.646 -0.428 -0.497; C 1.253 0.898 1.412; C 0.846 -0.365 1.886; H 2.272 1.049 1.072; H 0.780 1.798 1.798; H 0.065 -0.448 2.637; H 1.559 -1.184 1.903"}}, {"species": "Ir(Me-amd)(C2H4)", "name": "(N,N'-dimethylacetamidinato)(ethylene)iridium", "formula": "C6H13IrN2", "spin": "singlet", "spins_tried": ["singlet", "triplet"], "starts_relaxed": {"by the learned potential": 54, "by DFT, until clearly higher": 2}, "in_PBE0-D3(BJ)": {"bonds_to_the_centre": [{"ligand": "Me-amd", "count": 1, "binds": "by 2 of its 2 possible donor atoms", "distances_Å": {"Ir–N": [1.972, 2.069]}, "sum_of_those_bonds'_orders": 1.22, "ligand's_intrinsic_charge_e": -0.14}, {"ligand": "C2H4", "count": 1, "binds": "by 2 of its 2 possible donor atoms", "distances_Å": {"Ir–C": [2.051, 2.081]}, "sum_of_those_bonds'_orders": 1.31, "ligand's_intrinsic_charge_e": -0.29}], "angles_degrees": {"C2H4–Ir–N": [112, 176], "N–Ir–N": [64]}, "centre's_charge_e": {"intrinsic": 0.43, "Bader": 0.54}, "dipole_moment_D": 3.31, "highest_filled_level_eV": -4.93, "orbital_gap_eV": 3.7, "zero_point_energy_kJ_per_mol": 486.0, "entropy_at_298_K_J_per_mol_K": 465, "strongest_harmonic_infrared_bands_[cm⁻¹,km/mol]": [[1121, 44], [1428, 85], [1579, 209], [1594, 66], [3009, 155]], "atoms_Å": "Ir 0.000 0.000 0.000; C 1.997 0.872 2.437; N 1.617 0.108 1.285; C 1.812 -1.193 1.163; C 2.585 -2.072 2.081; N 1.147 -1.602 0.086; C 0.805 -2.958 -0.216; H 1.206 0.875 3.197; H 2.911 0.493 2.903; H 2.177 1.907 2.146; H 2.940 -2.960 1.561; H 1.954 -2.395 2.913; H 3.441 -1.542 2.495; H -0.030 -3.328 0.390; H 0.518 -3.028 -1.265; H 1.664 -3.617 -0.062; C -1.776 -0.739 -0.795; C -1.216 0.261 -1.631; H -2.640 -0.503 -0.179; H -1.728 -1.782 -1.094; H -1.634 1.271 -1.568; H -0.771 0.042 -2.595"}}, {"species": "C2H4", "name": "ethylene", "formula": "C2H4", "smiles": "C=C", "spin": "singlet"}], "run_times": ["search over shapes, conformers and spins, with the learned potential OrbMol-v2, 3 runs (6 to 28 atoms): 14 to 401 s each on 4 vCPUs (AMD EPYC).", "PBE0-D3(BJ) relaxations and vibrations, in the DFT code (28 atoms): 316 s on 16 vCPUs (AMD EPYC).", "single points in four functionals, with PBE0's charges and bond orders, in the DFT code (28 atoms): 344 s on 16 vCPUs (AMD EPYC).", "PBE0-D3(BJ) relaxations and vibrations, in the DFT code (22 atoms): 849 s on 8 vCPUs (AMD EPYC).", "single points in four functionals, with PBE0's charges and bond orders, in the DFT code (22 atoms): 776 s on 8 vCPUs (AMD EPYC).", "PBE0-D3(BJ) relaxations and vibrations, in the DFT code (6 atoms): 10 s on 4 vCPUs (AMD EPYC).", "single points in four functionals, with PBE0's charges and bond orders, in the DFT code (6 atoms): 17 s on 4 vCPUs (AMD EPYC).", "PBE0 single points without and with spin–orbit coupling, in the DFT code, 2 runs (22 to 28 atoms): 25 to 32 s each on 8 vCPUs (AMD EPYC).", "CCSD(T) in a triple-zeta basis, and MP2 in a quadruple-zeta one, in the DFT code, 2 runs (22 to 28 atoms): 29 to 55 s each on one H200.", "PBE0 single points without and with spin–orbit coupling, in the DFT code (6 atoms): 3 s on 4 vCPUs (AMD EPYC).", "CCSD(T) in a triple-zeta basis, and MP2 in a quadruple-zeta one, in the DFT code (6 atoms): 5 s on 4 vCPUs (AMD EPYC).", "PBE0-D3(BJ) single points of the two unrelaxed fragments, in the DFT code (22 atoms): 63 s on 8 vCPUs (AMD EPYC)."]}